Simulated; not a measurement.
{"formula": "MgGeSb2", "space_group": "I-42d", "property": "surface energy and band edges", "of": {"face": "(1 1 2)", "terminations": ["Sb, with Sb at 0.16 Å and MgGe at 0.98 Å beneath it as cut", "MgGe, with Sb at 0.83 Å beneath it as cut"]}, "method": {"name": "r²SCAN+rVV10 on a slab", "program": "dft"}, "notes": ["The cut breaks 2.9 Ge–Sb (2.64 Å) and 2.9 Mg–Sb (2.81 Å) bonds per nm², for the two new faces together.", "The slab's two sides differ, so its energy and stress are their means, and any pair of numbers is in the order of the terminations.", "The slab is bare and stoichiometric. A learned potential (PET-OMat) chose its cut.", "The values leave out spin–orbit coupling.", "The remaining notes are on the crystal's structure and ground state.", "Without spin–orbit coupling, a narrow gap in r²SCAN+rVV10 of a compound of Sb, Te, Hg or Tl can be too wide as well as too narrow.", "With spin–orbit coupling a gap in r²SCAN+rVV10 is usually too narrow, so it needn't be nearer the real one than the gap without."], "caution": "Some of these results are doubtful; see the notes after them.", "structure": {"cell": {"a": 6.41, "c": 12.089}, "sites": [["Mg", "4a", 0, 0, 0], ["Ge", "4b", 0, 0, 0.5], ["Sb", "8d", 0.2717, 0.25, 0.125]], "relaxed_in": "r²SCAN+rVV10", "starting_structure": "a calculated one from the Alexandria database", "slab": {"atoms": 40, "thickness_A": 18.1, "surface_cell": {"a": 7.56, "b": 9.06, "gamma": 90.0}}}, "values": {"mean_surface_energy_J_per_m2": null, "ionisation_energy_eV": null, "electron_affinity_eV": null}, "ground_state": {"method": "r²SCAN+rVV10", "program": "dft", "energy_above_hull_meV_per_atom": 94, "magnetic_order": "none"}, "notes_on_the_results": {"notes": ["As cut, the slab has an electric field inside, from a polar cut or from charge that passes between its sides, and it wasn't relaxed. Another termination of this face needn't have one. Such a field tilts a slab's levels, and makes its energy depend on its thickness. So its figures are unreliable, and none is given as a value."], "on_the_method": {"known_error": "None applies, since it gives no value."}}, "run_times": {"this_property": ["The learned potential PET-OMat, first guess at the structure, which DFT may not use (8 atoms): 10 s on 4 vCPUs (AMD EPYC).", "The learned potential PET-OMat, screening and relaxations of candidate slabs, 4 runs (at most 128 atoms): from 61 s (1 face) to 8.1 min (13 faces) on 16 vCPUs (AMD EPYC), summing to 12 min.", "r²SCAN+rVV10 single point, 29 runs: from 9 s (24 atoms, 9 k-points, cell with vacuum) to 3.4 min (64 atoms, 40 k-points, cell with vacuum) on 16 vCPUs (AMD EPYC), summing to 28 min.", "r²SCAN+rVV10 single point, 4 runs: from 16 s (8 atoms, 128 k-points) to 33 s (16 atoms, 90 k-points) on 4 vCPUs (AMD EPYC), summing to 91 s.", "r²SCAN+rVV10 relaxation in a fixed cell, 11 runs (cell with vacuum): from 23 s (24 atoms, 9 k-points, 6 steps) to 2.6 min (24 atoms, 30 k-points, 13 steps) on 16 vCPUs (AMD EPYC), summing to 16 min.", "r²SCAN+rVV10 single point with band energies, 4 runs (cell with vacuum): from 66 s (40 atoms, 16 k-points, bands at 20 k-points) to 3.0 min (64 atoms, 12 k-points, bands at 17 k-points) on 16 vCPUs (AMD EPYC), summing to 8.6 min.", "r²SCAN+rVV10 single point with band energies (8 atoms, 75 k-points, bands at 1 k-point): 7 s on 4 vCPUs (AMD EPYC).", "HSE06 single point with band energies (8 atoms, 75 k-points, bands at 3 k-points): 30 s on 16 vCPUs (AMD EPYC).", "HSE06 single point, 4 runs (cell with vacuum): from 87 s (24 atoms, 9 k-points) to 6.0 min (48 atoms, 6 k-points) on 16 vCPUs (AMD EPYC), summing to 14 min.", "Together these used 21 vCPU-hours.", "These runs were for 7 cuts of its faces together."]}}